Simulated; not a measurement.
{"formula": "Pt3CuAs8", "space_group": "R-3", "property": "orbital make-up of the electronic states", "method": {"name": "r²SCAN, with Löwdin's projections of the states", "program": "our DFT code", "known_error": "In our tests on 61 crystals, our DFT code and VASP agreed within 0.05 eV on a centre and 1 point on a share nine times in ten, but another choice of orbitals often changes a share by 10 to 60% of itself, and typically moves a centre by 0.1 eV, or by 0.3 for an early metal's d and 0.7 for a metal's p."}, "notes": ["Our DFT code projects the states on free atoms' orbitals, made orthogonal by Löwdin's method, and our own script averages over energy, so counts and shares are approximate.", "A shell's centre is the mean energy of the middle 80% of its filled states, over all its element's atoms, and its marks are the means around their 10% and 90% points. Its count includes its share of the bonds, so a formally empty shell has one too.", "Energies are from the Fermi level, and states are counted down to −12 eV, or −17 for As 4s and As 4p. A shell may have gaps between its marks, so its centre is a mean and needn't be a level. Weight in a distant band can pull a mark far out, and the centre too.", "Densities of states are of both spins, and are converged to about 5%, except beside narrow peaks and in dips. Those at the Fermi level are averaged over about 0.1 eV, so beside a steep edge they take in its tail.", "The rest of the states lies in shells that aren't named, such as most elements' outer s, or in no orbital, as between the atoms. Most metals' empty p shells aren't projected on, so their neighbours' counts and shares take in part of that weight.", "These states are calculated without spin–orbit coupling, which would split Pt 5d."], "values": {"filled_shells": {"Pt 5d": {"electrons_per_atom": 8.7, "centre_eV": -4.42, "lower_mark_eV": -6.4, "upper_mark_eV": -2.7}, "Cu 3d": {"electrons_per_atom": 9.5, "centre_eV": -4.0, "lower_mark_eV": -5.1, "upper_mark_eV": -3.2}, "As 4s": {"electrons_per_atom": 1.7, "centre_eV": -11.3, "lower_mark_eV": -13.6, "upper_mark_eV": -5.2}, "As 4p": {"electrons_per_atom": 3.4, "centre_eV": -3.9, "lower_mark_eV": -7.8, "upper_mark_eV": -1.1}}, "states_at_the_fermi_level_per_eV_per_atom": 0.31, "mean_states_per_eV_per_atom_in_ranges_from_the_fermi_level": {"−1.5 to 0 eV": 0.34, "−0.3 to 0 eV": 0.21, "0 to 0.3 eV": 0.41, "0 to 1.5 eV": 0.29}, "shares_at_the_fermi_level_percent": {"As 4p": 62, "Pt 5d": 14, "As 4s": 11, "Cu 3d": 9, "the rest": 4}, "states_at_the_fermi_level_per_eV_per_atom_of_its_element": {"Pt 5d": 0.17, "Cu 3d": 0.35, "As 4s": 0.052, "As 4p": 0.29}}, "structure": {"cell": {"a": 8.475, "c": 10.436}, "sites": [["Pt", "9d", 0.5, 0, 0.5], ["Cu", "3b", 0, 0, 0.5], ["As", "6c", 0, 0, 0.1155], ["As", "18f", 0.0111, 0.2542, 0.3733]], "relaxed_in": "r²SCAN", "starting_structure": "a calculated one, made by putting other elements into a structure from the Materials Project or the Crystallography Open Database and relaxing it with the learned potential PET-OMat"}, "ground_state": {"method": "r²SCAN", "program": "our DFT code", "energy_above_hull_meV_per_atom": 53, "magnetic_order": "none"}, "notes_on_the_results": {"notes": ["Within 1.5 eV of the Fermi level the density of states, per eV and atom and averaged over about 0.1 eV, is highest (0.76) at −1.35 eV. It stays above half of that from −1.83 to −1.12 eV, which reaches beyond those 1.5 eV. Within 1.5 eV of the Fermi level it is lowest (0.096) at −0.40 eV."]}, "run_times": {"this_property": ["Our DFT code, r²SCAN single point with density of states (12 atoms, 6×6×6 k-mesh, 11×11×11 k-mesh for the density of states): 32 s on 16 vCPUs (AMD EPYC)."]}}